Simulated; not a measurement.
{"formula": "Sb2O5", "space_group": "Pbam", "property": "effective masses", "method": {"name": "r²SCAN without spin–orbit coupling or phonons, as the bare bands' conductivity masses, averaged over each edge's carriers at 300 K", "program": "The DFT code and BoltzTraP2 26.3.1"}, "notes": ["A carrier's mass is the harmonic mean over directions.", "The distance to the next band is the least at one k-point, among the states within 0.1 eV of the edge.", "Coordinates of k are in the reciprocal axes of the conventional cell."], "caution": "Some of these results are doubtful; see the notes after them.", "values": {"electron_mass_mₑ": 0.17, "electron_masses_by_direction_mₑ": {"along a": 0.15, "along b": 0.18, "along c": 0.18}, "electron_density_of_states_mass_mₑ": 0.16, "effective_density_of_conduction_states_at_300_K_per_cm3": 1.7e+18, "conduction_bottom_at": "Γ", "distance_to_the_next_conduction_band_eV": 2.95, "hole_mass_mₑ": 1.4, "hole_masses_by_direction_mₑ": {"along c": 0.77, "along a": 2.0, "along b": 3.9}, "hole_density_of_states_mass_mₑ": 1.7, "effective_density_of_valence_states_at_300_K_per_cm3": 5.6e+19, "valence_top_at": "zone-boundary point k = (0, 0, 0.5)", "distance_to_the_next_valence_band_eV": 0.19}, "structure": {"cell": {"a": 6.24, "b": 7.29, "c": 3.745}, "sites": [["Sb", "4g", 0.226, 0.3838, 0], ["O", "2a", 0, 0, 0], ["O", "4g", 0.107, 0.6432, 0], ["O", "4h", 0.1951, 0.3459, 0.5]], "relaxed_in": "r²SCAN", "starting_structure": "a calculated one from the Alexandria database"}, "ground_state": {"method": "r²SCAN", "program": "dft", "energy_above_hull_meV_per_atom": 65, "magnetic_order": "none"}, "notes_on_the_results": {"notes": ["The gap of these bands, 0.14 eV, is well under HSE06's with spin–orbit coupling, 1.15, so a light band's mass is probably too light.", "The remaining notes are on the crystal's structure and ground state.", "The crystal lies 65 meV per atom above another structure of this formula, a measured one (COD 9011205) in space group C2/c.", "In r²SCAN, a gap as narrow as this crystal's is often half the real one, or less."], "on_the_method": {"known_error": "These bands' gap is far from HSE06's, which our tests don't cover, and a light band's mass can then be off by a factor of two or more."}}, "run_times": {"this_property": ["r²SCAN single point with band energies, 6 runs (14 atoms, 144 k-points): from 5 s (bands at 69 k-points) to 14 s (bands at 320 k-points) on 16 vCPUs (Intel Xeon), summing to 54 s.", "BoltzTraP2, band interpolation and Boltzmann transport (14 atoms, 4 bands, 546 irreducible k-points): 30 s on 4 vCPUs (AMD EPYC).", "Together these used 16 vCPU-minutes."]}}